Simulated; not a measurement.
{"formula": "Mn2PdCuN", "space_group": "P4/mmm", "property": "orbital make-up of the electronic states", "method": {"name": "r²SCAN, with Löwdin's projections of the states", "program": "our DFT code", "known_error": "In our tests on 61 crystals, our DFT code and VASP agreed within 0.05 eV on a centre and 1 point on a share nine times in ten, but another choice of orbitals often changes a share by 10 to 60% of itself, and typically moves a centre by 0.1 eV, or by 0.3 for an early metal's d and 0.7 for a metal's p."}, "notes": ["Our DFT code projects the states on free atoms' orbitals, made orthogonal by Löwdin's method, and our own script averages over energy, so counts and shares are approximate.", "A shell's centre is the mean energy of the middle 80% of its filled states, over all its element's atoms, and its marks are the means around their 10% and 90% points. Its count includes its share of the bonds, so a formally empty shell has one too.", "What a shell has below the lowest energy that is counted, as in the 2s bands of N, O and F, is left out, so its count can be short.", "Energies are from the Fermi level, and states are counted down to −12 eV. A shell may have gaps between its marks, so its centre is a mean and needn't be a level. Weight in a distant band can pull a mark far out, and the centre too.", "Densities of states are of both spins, and are converged to about 5%, except beside narrow peaks and in dips. Those at the Fermi level are averaged over about 0.1 eV, so beside a steep edge they take in its tail.", "The rest of the states lies in shells that aren't named, such as most elements' outer s, or in no orbital, as between the atoms. Most metals' empty p shells aren't projected on, so their neighbours' counts and shares take in part of that weight.", "The remaining notes are on the crystal's structure and ground state.", "r²SCAN can give a metal moments that are too large, or that the real one lacks, and can choose the wrong order.", "r²SCAN's large moments on Mn made several metals' volumes over 5% too large in our tests."], "structure": {"cell": {"a": 3.983, "c": 3.857}, "sites": [["Mn", "2e", 0, 0.5, 0.5], ["Pd", "1a", 0, 0, 0], ["Cu", "1c", 0.5, 0.5, 0], ["N", "1d", 0.5, 0.5, 0.5]], "relaxed_in": "r²SCAN", "starting_structure": "a calculated one from the Alexandria database"}, "values": {"filled_shells": {"Mn 3d": {"electrons_per_atom": 5.5, "centre_eV": -3.32, "lower_mark_eV": -5.7, "upper_mark_eV": -1.5}, "Pd 4d": {"electrons_per_atom": 9.5, "centre_eV": -3.21, "lower_mark_eV": -4.7, "upper_mark_eV": -1.9}, "Cu 3d": {"electrons_per_atom": 9.6, "centre_eV": -3.44, "lower_mark_eV": -5.3, "upper_mark_eV": -2.0}, "N 2p": {"electrons_per_atom": 4.5, "centre_eV": -6.13, "lower_mark_eV": -7.9, "upper_mark_eV": -2.0}}, "states_at_the_fermi_level_per_eV_per_atom": 0.27, "mean_states_per_eV_per_atom_in_ranges_from_the_fermi_level": {"−1.5 to 0 eV": 0.34, "−0.3 to 0 eV": 0.26, "0 to 0.3 eV": 0.28, "0 to 1.5 eV": 0.5}, "shares_at_the_fermi_level_percent": {"Mn 3d": 52, "Cu 3d": 8, "Pd 4d": 7, "N 2p": 3, "the rest": 31}, "states_at_the_fermi_level_per_eV_per_atom_of_its_element": {"Mn 3d": 0.36, "Pd 4d": 0.095, "Cu 3d": 0.1, "N 2p": 0.038}}, "ground_state": {"method": "r²SCAN", "program": "our DFT code", "energy_above_hull_meV_per_atom": 76, "magnetic_order": "antiferromagnetic"}, "notes_on_the_results": {"notes": ["Within 1.5 eV of the Fermi level the density of states, per eV and atom and averaged over about 0.1 eV, is highest (0.71) at +1.35 eV. Within 1.5 eV of the Fermi level it is lowest (0.16) at −0.40 eV."]}, "run_times": {"this_property": ["Our DFT code, r²SCAN single point with density of states (20 atoms, 225 k-points, 1,377-point k-mesh for the density of states, spin-polarised): 46 s on 16 vCPUs (AMD EPYC)."]}}